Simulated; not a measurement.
{"formula": "BaAg10Zn2", "space_group": "Fmmm", "property": "plasma frequency and Fermi velocity", "method": {"name": "r²SCAN", "program": "The DFT code and BoltzTraP2 26.3.1", "known_error": "In our tests on 28 metals, its plasma frequencies missed the measured ones by 13% in the median and were mostly too high, most of all in the magnets Fe and FeSn, at 1.7 and 2.6 times the measured."}, "notes": ["BoltzTraP2 interpolated the bands from 2835 irreducible k-points. The sums over the Fermi surface are at 300 K, without spin–orbit coupling. The plasma frequency is Drude's, unscreened. All electrons are taken to have one mean free path λ, which isn't calculated. Correlations that make electrons heavier are left out."], "values": {"plasma_frequency_eV": 4.87, "rms_fermi_velocity_1e5_m_per_s": 7.48, "resistivity_times_mean_free_path_1e-16_ohm_m2": 16.5, "lowest_plasma_frequency_eV": 4.78, "highest_plasma_frequency_eV": 5.0, "resistivity_times_mean_free_path_along_best_axis_1e-16_ohm_m2": 15.8, "resistivity_times_mean_free_path_along_worst_axis_1e-16_ohm_m2": 17.6}, "structure": {"cell": {"a": 5.399, "b": 13.112, "c": 14.074}, "sites": [["Ba", "4a", 0, 0, 0], ["Ag", "8e", 0.25, 0.25, 0], ["Ag", "16m", 0, 0.1123, 0.3783], ["Ag", "16m", 0, 0.1751, 0.1782], ["Zn", "8d", 0.25, 0, 0.25]], "relaxed_in": "r²SCAN", "starting_structure": "a calculated one from the Alexandria database"}, "ground_state": {"method": "r²SCAN", "program": "dft", "energy_above_hull_meV_per_atom": 18, "magnetic_order": "none"}, "notes_on_the_results": {"notes": ["The plasma frequency is 5.00 eV along b, 4.84 along a and 4.78 along c, with a root mean square of 4.87. On their own k-mesh, these sums have 0.31 states per eV and atom at the Fermi level.", "The resistivity times λ is 15.8 × 10⁻¹⁶ Ω m² along a, 16.1 along b and 17.6 along c, with a harmonic mean of 16.5."]}, "run_times": {"this_property": ["r²SCAN single point with band energies, 13 runs (13 atoms, 192 k-points): from 13 s (bands at 69 k-points) to 47 s (bands at 709 k-points) on 16 vCPUs, summing to 6.3 min.", "BoltzTraP2, band interpolation and Boltzmann transport, 5 runs (13 atoms, 6 bands): from 6 s (69 irreducible k-points) to 43 s (2,835 irreducible k-points) on 4 vCPUs (Intel Xeon), summing to 77 s.", "Together these used 1.8 vCPU-hours."]}}